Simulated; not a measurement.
{"formula": "Zr2V3Si4", "space_group": "P2_1/c", "property": "electric field gradients and quadrupole couplings", "method": {"name": "r²SCAN", "program": "dft", "known_error": "In our tests on 74 crystals, 83 quadrupole couplings of various elements lay typically 10% from the measured ones, and within 25% four times in five, though small ones can be far off."}, "notes": ["The gradients are for atoms at rest. Vzz is the tensor's principal value of largest size. A coupling is the size of eQVzz/h, for the isotope's tabulated quadrupole moment Q (Stone, IAEA, INDC(NDS)-0833, 2021). A site's number counts its element's sites in the structure's order."], "caution": "Some of these results are doubtful; see the notes after them.", "structure": {"cell": {"a": 6.615, "b": 6.606, "c": 6.496, "beta": 109.48}, "sites": [["Zr", "4e", 0.3098, 0.1705, 0.4394], ["V", "2a", 0, 0, 0], ["V", "4e", 0.2462, 0.6708, 0.2526], ["Si", "4e", 0, 0.1281, 0.6305], ["Si", "4e", 0.4188, 0.5423, 0.6394]], "relaxed_in": "r²SCAN", "starting_structure": "a calculated one from the Alexandria database"}, "values": {"sites": {"Zr": {"Vzz_1e21_V_per_m2": -1.73, "asymmetry": 0.08, "isotope": "91Zr", "quadrupole_coupling_size_MHz": 7.37, "highest_NQR_line_MHz": 2.21}, "V1": {"Vzz_1e21_V_per_m2": 1.01, "asymmetry": 0.44, "Vzz_axis": "at 90° to its shortest bond (to Si)", "isotope": "51V", "quadrupole_coupling_size_MHz": 1.28, "highest_NQR_line_MHz": 0.268}, "V2": {"Vzz_1e21_V_per_m2": 1.84, "asymmetry": 0.9, "Vzz_axis": "at 50° to its shortest bond (to Si)", "isotope": "51V", "quadrupole_coupling_size_MHz": 2.31, "highest_NQR_line_MHz": 0.452}, "Si1": {"Vzz_1e21_V_per_m2": 1.72, "asymmetry": 0.49}, "Si2": {"Vzz_1e21_V_per_m2": 1.73, "asymmetry": 0.9}}}, "ground_state": {"method": "r²SCAN", "program": "dft", "energy_above_hull_meV_per_atom": 0, "magnetic_order": "none"}, "notes_on_the_results": {"notes": ["By Löwdin's projections, V1's d orbitals hold 4.00 electrons, and dxy + dx²−y² − (dxz + dyz)/2 − dz² is −0.02, with z along the axis of Vzz; V2's d orbitals hold 4.12 electrons, and dxy + dx²−y² − (dxz + dyz)/2 − dz² is +0.07, with z along the axis of Vzz. These counts move charge from anions to cations, so they compare only between sites with like neighbours, and to about 0.03 electron. A positive imbalance makes Vzz more positive, but uneven p orbitals, which aren't counted, often outweigh it.", "At Zr, Si1 and Si2, a coarser mesh of k-points may change the gradient by up to a quarter, or by 0.04 × 10²¹ V/m² where it is small.", "Where the asymmetry is near 1, Vzz's sign and axis say little."]}, "run_times": {"this_property": ["r²SCAN single point with electric field gradients, 2 runs (18 atoms): 16 s (352 k-points) and 25 s (720 k-points) on 16 vCPUs.", "r²SCAN single point (18 atoms, 352 k-points): 27 s on 16 vCPUs (AMD EPYC).", "Together these used 18 vCPU-minutes."]}}